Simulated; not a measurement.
{"formula": "Na4ScIn3S8", "space_group": "R-3m", "property": "electric field gradients and quadrupole couplings", "method": {"name": "r²SCAN", "program": "dft", "known_error": "In our tests on 74 crystals, 83 quadrupole couplings of various elements lay typically 10% from the measured ones, and within 25% four times in five, though small ones can be far off."}, "notes": ["The gradients are for atoms at rest. Vzz is the tensor's principal value of largest size. A coupling is the size of eQVzz/h, for the isotope's tabulated quadrupole moment Q (Stone, IAEA, INDC(NDS)-0833, 2021). A site's number counts its element's sites in the structure's order.", "Spin–orbit coupling is left out, which can move the gradients at and beside In. In our tests it moved some heavy elements' by next to nothing, and Bi's in Bi₂Se₃ by over half.", "The remaining notes are on the crystal's structure and ground state.", "The gap in r²SCAN is typically 20 to 30% too narrow, by our tests."], "values": {"sites": {"Na1": {"Vzz_1e21_V_per_m2": -0.25, "asymmetry": 0.0, "isotope": "23Na", "quadrupole_coupling_size_MHz": 0.638, "highest_NQR_line_MHz": 0.319}, "Na2": {"Vzz_1e21_V_per_m2": -0.28, "asymmetry": 0.39, "isotope": "23Na", "quadrupole_coupling_size_MHz": 0.71, "highest_NQR_line_MHz": 0.364}, "Sc": {"Vzz_1e21_V_per_m2": 0.32, "asymmetry": 0.0, "isotope": "45Sc", "quadrupole_coupling_size_MHz": 1.7, "highest_NQR_line_MHz": 0.365}, "In": {"Vzz_1e21_V_per_m2": -1.21, "asymmetry": 0.43, "Vzz_axis": "at 23° to its shortest bond (to S)", "isotope": "115In", "quadrupole_coupling_size_MHz": 22.5, "highest_NQR_line_MHz": 3.69}, "S1": {"Vzz_1e21_V_per_m2": -2.45, "asymmetry": 0.0, "isotope": "33S", "quadrupole_coupling_size_MHz": 4.1, "highest_NQR_line_MHz": 2.05}, "S2": {"Vzz_1e21_V_per_m2": -4.11, "asymmetry": 0.47, "isotope": "33S", "quadrupole_coupling_size_MHz": 6.9, "highest_NQR_line_MHz": 3.58}}}, "structure": {"cell": {"a": 7.618, "c": 19.878}, "sites": [["Na", "3a", 0, 0, 0], ["Na", "9e", 0.5, 0, 0], ["Sc", "3b", 0, 0, 0.5], ["In", "9d", 0.5, 0, 0.5], ["S", "6c", 0, 0, 0.2392], ["S", "18h", 0.1648, 0.8352, 0.5735]], "relaxed_in": "r²SCAN", "starting_structure": "a calculated one from the Alexandria database"}, "ground_state": {"method": "r²SCAN", "program": "dft", "energy_above_hull_meV_per_atom": 14, "magnetic_order": "none"}, "notes_on_the_results": {"notes": ["By Löwdin's projections, In's p orbital along the axis of Vzz holds 0.51 electrons, and the two across it 0.53 each on average. These counts move charge from anions to cations, so they compare only between sites with like neighbours, and to about 0.03 electron. In our tests an imbalance of under 0.2 electron followed the gradient poorly."]}, "run_times": {"this_property": ["r²SCAN single point with electric field gradients (16 atoms, 5×5×5 k-mesh): 17 s on 4 vCPUs (Intel Xeon).", "r²SCAN single point (16 atoms, 5×5×5 k-mesh): 23 s on 4 vCPUs (Intel Xeon).", "Together these used 2.7 vCPU-minutes."]}}